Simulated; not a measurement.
{"formula": "MgZn2Te3", "space_group": "Cc", "property": "quasiparticle band gap", "method": {"name": "G₀W₀ from r²SCAN, without phonons or spin–orbit coupling, but for the values that name the coupling", "program": "dft", "known_error": "In our tests on 16 semiconductors with heavy atoms, none an oxide, G₀W₀ from r²SCAN missed the measured band gap by 0.2 eV on average without spin–orbit coupling, and by 0.13 with it."}, "notes": ["For the gap with spin–orbit coupling, each band edge is moved as the coupling moves it in r²SCAN.", "The DFT code gives the quasiparticle levels, and our own scripts extrapolate them in plane waves and k-points and interpolate them onto a denser mesh of k-points."], "values": {"band_gap_eV": 3.0, "gap_type": "direct", "valence_top_at": "Γ", "conduction_bottom_at": "Γ", "least_direct_gap_eV": 3.0, "numerical_error_eV": 0.06, "quasiparticle_weight_at_valence_top": 0.78, "quasiparticle_weight_at_conduction_bottom": 0.8, "gap_between_the_same_states_in_r²SCAN_eV": 2.21, "gap_between_the_same_states_with_bare_exchange_eV": 8.2, "band_gap_with_spin_orbit_eV": 2.74, "least_direct_gap_with_spin_orbit_eV": 2.74}, "structure": {"cell": {"a": 7.594, "b": 13.187, "c": 7.57, "beta": 109.24}, "sites": [["Mg", "4a", 0, 0.0854, 0], ["Zn", "4a", 0.0005, 0.2537, 0.4993], ["Zn", "4a", 0.0011, 0.417, -0.0005], ["Te", "4a", 0.3681, 0.4094, 0.1139], ["Te", "4a", 0.3702, 0.2424, 0.6284], ["Te", "4a", 0.3875, 0.082, 0.1295]], "relaxed_in": "r²SCAN+rVV10", "starting_structure": "a calculated one from the Alexandria database"}, "ground_state": {"method": "r²SCAN+rVV10", "program": "dft", "energy_above_hull_meV_per_atom": 15, "band_gap_eV": 2.17, "band_gap_with_spin_orbit_eV": 1.92, "magnetic_order": "none"}, "notes_on_the_results": {"notes": ["G₀W₀ starts from r²SCAN without rVV10, whose gap on this structure is 2.21 eV.", "On 18 k-points, with the screening and the empty bands cut off at 100 eV, G₀W₀'s gap is an unconverged 2.95 eV. Extrapolating the mesh, from 8 and 18 points, changes that by +0.04 eV. Extrapolating the basis, by runs with harder PAW files and cutoffs of up to 260 eV on a coarser mesh, and by a remainder that is fitted to higher cutoffs in small cells, changes it by +0.01 eV. The numerical error is about ±0.06 eV, mostly from the basis."]}, "run_times": {"this_property": ["G₀W₀@r²SCAN quasiparticle energies with their ground state, 4 runs (12 atoms): from 8 s (1 k-point, 895 bands, 100 eV screening cutoff) to 33 s (2×2×2 k-mesh, 895 bands, 100 eV screening cutoff) on 4 vCPUs (AMD EPYC), summing to 81 s.", "G₀W₀@r²SCAN quasiparticle energies with their ground state, 2 runs (12 atoms): 33 s (18 k-points, 895 bands, 100 eV screening cutoff) and 90 s (1 k-point, 3,505 bands, 260 eV screening cutoff) on 16 vCPUs.", "r²SCAN+rVV10 single point with band energies (12 atoms, 3×3×3 k-mesh, bands at 6 k-points): 12 s on 4 vCPUs (AMD EPYC 9R45).", "r²SCAN single point, 2 runs (12 atoms): 14 s (3×3×3 k-mesh) and 23 s (5×5×5 k-mesh) on 4 vCPUs.", "r²SCAN single point with band energies, 2 runs (12 atoms, 3×3×3 k-mesh): 13 s (bands at 5 k-points) and 28 s (bands at 68 k-points) on 4 vCPUs.", "r²SCAN+SOC single point with band energies (12 atoms, 3×3×3 k-mesh, with a search for the band edges over many further k-points): 14 s on 16 vCPUs (AMD EPYC).", "Together these used 48 vCPU-minutes."]}}